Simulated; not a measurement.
{"material": "amorphous SiO₂/largely crystalline HfO₂ with an oxide layer of 75% Ca and 25% Nb", "family": "dipole layers between amorphous silica and largely crystalline hafnia", "design": {"dopant": "Nb", "codopant": "Ca", "share": 75}, "added_cations_1e14_per_cm2": {"Ca": 5.44, "Nb": 1.81}, "method": "Learned potentials made this structure. NEP89 quenched the two films, and PET-MAD relaxed them, and then, with every mass set to 25 u, melted the middle of the stack at 5000 K, held it at 3200 K for 4.5 ps, cooled it to 1400 K in 9 ps and then to 100 K, and relaxed it. r²SCAN at 500 eV (PAW, Γ point, dipole correction) then relaxed it for up to 12 steps, towards 0.12 eV/Å. Atoms tagged 0 stayed where the potentials put them, and those tagged 2 moved as one body. The undoped stacks' and crystalline oxides' values were calculated beforehand in the DFT code, with the same PAW files. A threshold shift is the vacuum step of a blank, which is the same stack with a layer of HfO₂, less this stack's.", "check_against_measurements": "This method missed its check: for six elements, differences between mean shifts were 0.32 V off, where 0.25 was allowed and predicting no change gives 0.44. That supports a large change's direction, and not its size. The other quantities are unchecked. No measured shift was compared for Ca. No measured shift was compared for Nb.", "limits": "There is no silicon channel, gate metal or fixed charge, and the layer was put at the interface by hand. The potentials have no explicit long-range electrostatics. PET-MAD's energies favour large dipoles more than r²SCAN's do, so it probably exaggerates differences between layers. The slab's free faces can set its gap. The melt's height is fixed by an assumed volume for each oxide, which the added thickness mostly repeats.", "note": "This is one small glass. Its step scatters from glass to glass by 0.6 to 1.2 V, depending on the layer, so only the mean of many is a prediction. A state's shares are as the DFT code divides it among the atoms, and another division would give other shares.", "zero_of_the_shifts": "The blank only adds HfO₂ to HfO₂, which should shift nothing, yet its vacuum step lies 0.26 ± 0.05 V from that of the stack with no layer, for an unknown cause. So the zero of these shifts is unsure by about that much, and those from the blank were mostly more negative than the measured ones.", "threshold_shift_of_all_cells_V": {"mean": -0.777, "standard_error": 0.077, "cells": 128, "mean_from_the_stack_with_no_layer": -0.513}, "r2SCAN": {"vacuum_step_hafnia_less_silica_eV": 0.514, "slab_gap_eV": 3.035, "highest_filled_state_shares": {"O": 0.95, "Si": 0.0, "Hf": 0.05, "Ca": 0.0, "Nb": 0.0}, "lowest_empty_state_shares": {"O": 0.55, "Si": 0.44, "Hf": 0.0, "Ca": 0.01, "Nb": 0.0}, "threshold_shift_V": -1.061, "largest_force_left_eV_per_angstrom": 0.116, "dopants": {"Ca": {"effective_coordination_number": 4.03, "oxygen_bond_angstrom": 2.284, "share_of_its_oxygens_on_Si": 0.4, "share_of_its_oxygens_on_Hf": 0.5}, "Nb": {"effective_coordination_number": 4.93, "oxygen_bond_angstrom": 1.958, "share_of_its_oxygens_on_Si": 0.08, "share_of_its_oxygens_on_Hf": 0.75}}, "Si_O_Si_bridges": 44, "oxygens_on_one_Si": 7, "O_O_bonds": 0}, "structure_from_the_learned_potentials": {"cell_angstrom": [10.5, 10.5, 29.0], "elements": "O O Si Si O O O O O Si O O O Si Si Si O O Si O Si O O Si O Si O Si O O O O O O O Si Si O Si O Si Si Si O O O Si Si O Si O O O O Si O O Si O O O O O O Si O O O O O Si O Hf O O O O Hf Hf Hf O O O O O Hf O Hf O Hf O O O O Hf Hf O O Hf O O O Hf Hf Hf O O O O Hf O O Hf O O Hf Hf O O O O O O O O Hf O Hf O O O O Hf O O O Hf Hf O Hf O O Hf O O Ca O O O O Nb O Ca Ca Ca O O O Ca O Ca Nb O", "tags": "0101110001010011111010110011101101100000001000010100000110111011010100112212122211112121211122221212111212221122211211221221111211121221222112121111111111111111111", "positions_angstrom": [[4.548, 9.423, 6.256], [9.882, 3.482, 9.344], [1.286, 8.733, 8.865], [0.296, 2.158, 9.78], [5.041, 0.801, 13.211], [5.98, 1.536, 9.658], [8.358, 1.677, 8.426], [8.595, 7.397, 7.72], [8.01, 4.345, 7.532], [4.073, 5.485, 10.009], [7.079, 8.586, 5.767], [10.093, 1.027, 10.65], [4.397, 6.359, 8.643], [4.321, 5.8, 7.147], [5.057, 7.763, 12.095], [3.991, 0.144, 12.101], [9.176, 9.048, 9.855], [4.724, 7.694, 13.643], [9.861, 5.269, 13.048], [0.946, 1.65, 8.408], [9.352, 7.585, 9.136], [2.76, 8.645, 8.178], [4.523, 3.889, 10.055], [6.657, 1.097, 13.295], [8.089, 6.135, 5.54], [7.242, 4.876, 6.187], [6.683, 7.565, 11.732], [4.494, 2.23, 9.747], [4.603, 9.232, 11.477], [6.336, 0.711, 5.284], [4.423, 6.455, 11.235], [2.405, 5.35, 10.0], [6.229, 2.314, 7.324], [6.956, 2.393, 12.347], [6.834, 1.651, 14.871], [0.662, 1.818, 6.798], [0.393, 9.435, 6.191], [3.767, 2.085, 8.258], [6.037, 2.273, 5.726], [2.039, 2.406, 6.222], [8.977, 3.139, 7.995], [6.831, 1.205, 8.324], [10.229, 9.886, 10.796], [0.237, 0.528, 5.892], [6.647, 10.227, 7.703], [4.456, 2.57, 5.585], [3.451, 2.866, 6.841], [7.713, 6.365, 11.408], [1.895, 8.942, 5.749], [1.274, 4.553, 10.71], [9.952, 2.892, 6.713], [6.951, 3.549, 5.215], [3.434, 4.455, 7.123], [9.718, 8.455, 5.597], [8.378, 7.651, 6.132], [3.792, 1.312, 10.902], [1.382, 2.97, 10.73], [3.227, 8.516, 6.604], [10.132, 9.512, 12.301], [0.353, 5.297, 11.693], [2.674, 10.358, 12.959], [3.613, 6.975, 6.276], [7.548, 10.34, 13.082], [7.106, 4.875, 11.404], [6.135, 9.835, 6.206], [8.599, 6.512, 10.07], [0.512, 7.299, 9.042], [8.795, 6.49, 12.664], [0.296, 9.447, 7.804], [5.799, 5.492, 6.581], [7.309, 3.917, 12.75], [1.249, 9.57, 10.222], [1.483, 0.103, 22.256], [5.318, 8.857, 21.776], [9.19, 7.104, 20.029], [0.114, 0.107, 23.728], [1.242, 7.092, 20.091], [9.32, 1.853, 23.356], [1.482, 7.103, 22.254], [9.32, 8.851, 23.358], [6.393, 1.759, 17.972], [9.151, 0.171, 19.955], [3.968, 3.585, 20.011], [8.767, 8.841, 18.436], [5.363, 7.106, 23.735], [7.721, 7.114, 18.574], [8.175, 0.103, 23.784], [5.072, 5.339, 19.615], [2.595, 1.853, 21.972], [10.354, 5.422, 19.721], [6.402, 5.4, 18.018], [6.49, 3.596, 20.033], [0.115, 7.106, 23.729], [8.174, 3.604, 23.783], [4.067, 8.852, 23.36], [6.731, 7.103, 22.261], [8.311, 10.414, 16.45], [0.067, 5.359, 21.771], [2.401, 0.273, 18.039], [7.843, 1.853, 21.972], [3.938, 7.016, 19.659], [8.89, 1.857, 18.004], [7.801, 3.659, 18.448], [1.482, 3.603, 22.255], [4.81, 8.87, 19.651], [8.174, 7.102, 23.785], [5.363, 0.105, 23.733], [7.844, 5.354, 21.971], [1.218, 2.042, 18.134], [5.087, 1.879, 19.599], [7.845, 8.852, 21.972], [5.363, 3.605, 23.735], [4.067, 5.352, 23.361], [1.15, 5.128, 18.089], [3.125, 10.495, 16.212], [4.068, 1.852, 23.361], [7.671, 0.068, 18.565], [6.43, 7.013, 20.134], [0.068, 8.857, 21.772], [5.317, 5.358, 21.777], [0.465, 7.516, 17.679], [0.114, 3.604, 23.727], [2.922, 3.604, 23.783], [9.264, 3.556, 19.851], [1.23, 0.099, 20.14], [10.37, 1.777, 19.646], [0.207, 9.065, 14.876], [6.732, 0.102, 22.261], [6.393, 0.19, 20.146], [1.242, 3.621, 20.195], [8.379, 7.284, 16.278], [2.923, 0.103, 23.783], [9.838, 8.877, 16.585], [0.067, 1.858, 21.77], [2.596, 8.853, 21.968], [3.925, 0.222, 19.559], [9.319, 5.353, 23.357], [6.731, 3.604, 22.261], [5.316, 1.858, 21.777], [2.491, 3.6, 18.607], [2.924, 8.788, 18.469], [2.922, 7.103, 23.782], [10.498, 8.853, 19.629], [2.595, 5.353, 21.97], [2.84, 7.097, 16.365], [0.666, 0.4, 13.69], [8.887, 5.401, 18.256], [3.752, 2.123, 17.885], [0.467, 10.034, 17.819], [0.203, 5.562, 14.311], [2.447, 6.916, 18.092], [6.236, 8.871, 18.245], [6.536, 5.767, 15.689], [4.853, 1.372, 16.063], [8.636, 8.601, 13.614], [8.103, 3.696, 16.361], [3.642, 5.219, 18.06], [6.52, 4.542, 13.965], [2.935, 8.697, 14.748], [9.941, 1.835, 14.981], [10.142, 5.577, 16.384], [8.471, 1.833, 15.95], [8.964, 3.925, 12.98]]}, "structure_after_r2SCAN": {"cell_angstrom": [10.5, 10.5, 29.0], "elements": "O O Si Si O O O O O Si O O O Si Si Si O O Si O Si O O Si O Si O Si O O O O O O O Si Si O Si O Si Si Si O O O Si Si O Si O O O O Si O O Si O O O O O O Si O O O O O Si O Hf O O O O Hf Hf Hf O O O O O Hf O Hf O Hf O O O O Hf Hf O O Hf O O O Hf Hf Hf O O O O Hf O O Hf O O Hf Hf O O O O O O O O Hf O Hf O O O O Hf O O O Hf Hf O Hf O O Hf O O Ca O O O O Nb O Ca Ca Ca O O O Ca O Ca Nb O", "tags": "0101110001010011111010110011101101100000001000010100000110111011010100112212122211112121211122221212111212221122211211221221111211121221222112121111111111111111111", "positions_angstrom": [[4.548, 9.423, 6.256], [9.874, 3.474, 9.337], [1.286, 8.733, 8.865], [0.297, 2.164, 9.784], [5.061, 0.762, 13.204], [5.976, 1.537, 9.649], [8.358, 1.677, 8.426], [8.595, 7.397, 7.72], [8.01, 4.345, 7.532], [4.09, 5.494, 10.017], [7.079, 8.586, 5.767], [10.1, 1.027, 10.644], [4.397, 6.359, 8.643], [4.321, 5.8, 7.147], [5.051, 7.806, 12.066], [3.997, 0.146, 12.098], [9.195, 9.056, 9.863], [4.685, 7.769, 13.599], [9.835, 5.266, 13.048], [0.946, 1.65, 8.408], [9.35, 7.592, 9.148], [2.76, 8.645, 8.178], [4.534, 3.896, 10.039], [6.666, 1.109, 13.3], [8.089, 6.135, 5.54], [7.242, 4.876, 6.187], [6.679, 7.603, 11.72], [4.494, 2.237, 9.753], [4.604, 9.262, 11.41], [6.336, 0.711, 5.284], [4.436, 6.476, 11.226], [2.423, 5.362, 10.03], [6.229, 2.314, 7.324], [6.886, 2.424, 12.354], [6.849, 1.625, 14.88], [0.662, 1.818, 6.798], [0.393, 9.435, 6.191], [3.767, 2.085, 8.258], [6.037, 2.273, 5.726], [2.039, 2.406, 6.222], [8.977, 3.139, 7.995], [6.831, 1.205, 8.324], [10.246, 9.89, 10.819], [0.237, 0.528, 5.892], [6.647, 10.227, 7.703], [4.456, 2.57, 5.585], [3.451, 2.866, 6.841], [7.701, 6.392, 11.424], [1.895, 8.942, 5.749], [1.299, 4.564, 10.744], [9.952, 2.892, 6.713], [6.951, 3.549, 5.215], [3.434, 4.455, 7.123], [9.718, 8.455, 5.597], [8.378, 7.651, 6.132], [3.796, 1.339, 10.915], [1.393, 2.982, 10.71], [3.227, 8.516, 6.604], [10.169, 9.51, 12.323], [0.359, 5.295, 11.713], [2.675, 10.36, 12.939], [3.613, 6.975, 6.276], [7.598, 10.385, 13.04], [7.07, 4.913, 11.397], [6.135, 9.835, 6.206], [8.587, 6.53, 10.079], [0.512, 7.299, 9.042], [8.789, 6.507, 12.674], [0.296, 9.447, 7.804], [5.799, 5.492, 6.581], [7.277, 3.942, 12.734], [1.257, 9.574, 10.217], [1.523, 0.033, 22.297], [5.358, 8.787, 21.818], [9.238, 7.043, 20.069], [0.155, 0.037, 23.77], [1.29, 7.028, 20.11], [9.36, 1.783, 23.397], [1.522, 7.033, 22.296], [9.36, 8.782, 23.4], [6.444, 1.674, 17.994], [9.194, 0.101, 19.973], [4.013, 3.507, 20.053], [8.822, 8.772, 18.447], [5.403, 7.036, 23.776], [7.775, 7.05, 18.649], [8.215, 0.033, 23.825], [5.118, 5.264, 19.664], [2.635, 1.783, 22.013], [10.417, 5.353, 19.759], [6.463, 5.335, 18.081], [6.538, 3.517, 20.066], [0.156, 7.036, 23.77], [8.215, 3.534, 23.824], [4.107, 8.782, 23.401], [6.772, 7.033, 22.302], [8.367, 10.355, 16.444], [0.108, 5.289, 21.812], [2.457, 0.194, 18.086], [7.883, 1.784, 22.013], [3.979, 6.935, 19.706], [8.948, 1.796, 18.021], [7.859, 3.592, 18.508], [1.523, 3.533, 22.296], [4.858, 8.791, 19.698], [8.214, 7.032, 23.826], [5.403, 0.035, 23.774], [7.884, 5.284, 22.012], [1.269, 1.963, 18.189], [5.138, 1.802, 19.643], [7.886, 8.783, 22.014], [5.404, 3.535, 23.776], [4.107, 5.283, 23.402], [1.212, 5.053, 18.124], [3.148, 10.431, 16.235], [4.108, 1.782, 23.402], [7.714, -0.008, 18.596], [6.47, 6.953, 20.177], [0.108, 8.788, 21.813], [5.357, 5.288, 21.818], [0.511, 7.427, 17.691], [0.155, 3.535, 23.768], [2.962, 3.534, 23.824], [9.312, 3.484, 19.891], [1.273, 0.024, 20.17], [10.418, 1.705, 19.691], [0.257, 9.024, 14.893], [6.772, 0.032, 22.302], [6.449, 0.122, 20.176], [1.287, 3.565, 20.228], [8.464, 7.215, 16.271], [2.963, 0.033, 23.824], [9.902, 8.797, 16.617], [0.108, 1.788, 21.811], [2.636, 8.784, 22.01], [3.973, 0.148, 19.614], [9.359, 5.283, 23.398], [6.771, 3.534, 22.302], [5.356, 1.789, 21.818], [2.545, 3.522, 18.653], [2.996, 8.716, 18.508], [2.962, 7.033, 23.823], [10.544, 8.788, 19.667], [2.635, 5.284, 22.011], [2.886, 7.051, 16.404], [0.705, 0.383, 13.764], [8.95, 5.336, 18.294], [3.805, 2.037, 17.926], [0.532, 9.946, 17.846], [0.178, 5.493, 14.324], [2.52, 6.833, 18.133], [6.284, 8.797, 18.283], [6.728, 5.631, 15.795], [4.893, 1.278, 16.119], [8.649, 8.638, 13.663], [8.115, 3.643, 16.4], [3.704, 5.139, 18.095], [6.525, 4.586, 13.957], [2.923, 8.646, 14.781], [9.95, 1.832, 14.994], [10.22, 5.525, 16.435], [8.496, 1.779, 15.987], [8.935, 3.931, 12.918]]}, "run_times": ["melt and quench of 2 cells with the learned potential PET-MAD, 64 runs (163 atoms): 3,437 to 7,328 s each on 4 vCPUs (AMD EPYC).", "r²SCAN relaxation, 128 runs (163 atoms): 124 to 927 s each on 16 vCPUs (AMD EPYC, Intel Xeon).", "HSE06 single point, 4 runs (163 atoms): 582 to 1,084 s each on 16 vCPUs (AMD EPYC, Intel Xeon)."]}